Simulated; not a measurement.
{"formula": "MoRu", "space_group": "Cmmm", "property": "Bader charges", "method": {"name": "r²SCAN, with Bader's analysis of the density", "program": "our DFT code", "known_error": "In our tests on over 100 crystals, our DFT code's and VASP's mean charges of an element differed by 0.01 e in the median, and by about 0.3 e at most, in perchlorates, where our DFT code's match a calculation with all the electrons."}, "notes": ["A Bader charge is not an oxidation state: in a salt it's usually smaller, and in an alloy it also counts how the atoms share the space.", "Our own script averages the atoms' charges, and gives any maximum of the density on a bond between two like atoms of a non-metal or metalloid to those atoms.", "Electrons between the atoms, as in an electride, count as an atom's unless the density has a maximum there."], "values": {"mean_charges_e": {"Mo": 0.66, "Ru": -0.66}, "mean_basin_volumes_Å3": {"Mo": 13.2, "Ru": 16.0}}, "structure": {"cell": {"a": 6.055, "b": 6.733, "c": 2.869}, "sites": [["Mo", "4g", 0.2062, 0, 0], ["Ru", "4j", 0, 0.2855, 0.5]], "relaxed_in": "r²SCAN", "starting_structure": "a calculated one from the Alexandria database"}, "ground_state": {"method": "r²SCAN", "program": "our DFT code", "energy_above_hull_meV_per_atom": 47, "magnetic_order": "none"}, "run_times": {"this_property": ["Our DFT code, r²SCAN single point with Bader charges (4 atoms, 3,630 k-points): 23 s on 4 vCPUs (AMD EPYC)."]}}